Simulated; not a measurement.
{"formula": "Ba6Si2HBr3", "space_group": "C2/m", "property": "refractive index and optical absorption", "method": {"name": "r²SCAN+rVV10 by independent particles, moved to HSE06's gap, without excitons, local fields, phonons or spin–orbit coupling", "program": "dft", "known_error": "In our tests on 54 crystals with direct gaps over 1.2 eV, it missed the refractive index measured below the gap by 3% on average, while Abbe numbers were about a quarter too high, and absorption near the edge was often only half the measured."}, "notes": ["Coordinates of k are in the reciprocal axes of the conventional cell."], "caution": "Some of these results are doubtful; see the notes after them.", "values": {"refractive_index_at_long_wavelengths": 3.06, "electronic_permittivity": 9.38, "refractive_index_at_589_nm": 2.36, "refractive_index_at_589_nm_by_polarisation": {"at 4° from a": 2.01, "along b": 2.43, "nearly perpendicular to the ab plane": 2.69}, "birefringence_at_long_wavelengths": 0.288, "birefringence_at_589_nm": 0.679, "abbe_number": null, "onset_of_direct_absorption_at_1_per_μm_eV": 0.63, "onset_above_band_gap_eV": 0.17, "onset_of_direct_absorption_at_10_per_μm_eV": 1.3, "direct_absorption_at_589_nm_per_μm": 27, "efficiency_of_an_ideal_solar_cell_0.5_μm_thick_by_direct_absorption_percent": 11.1}, "structure": {"cell": {"a": 8.115, "b": 14.056, "c": 8.329, "beta": 108.82}, "sites": [["Ba", "4i", 0.2635, 0, 0.781], ["Ba", "8j", 0.2427, 0.1687, 0.2223], ["Si", "4g", 0, 0.3329, 0], ["H", "2a", 0, 0, 0], ["Br", "2d", 0, 0.5, 0.5], ["Br", "4h", 0, 0.1645, 0.5]], "relaxed_in": "r²SCAN+rVV10", "starting_structure": "a calculated one from the Alexandria database"}, "ground_state": {"method": "r²SCAN+rVV10", "program": "dft", "energy_above_hull_meV_per_atom": 74, "magnetic_order": "none"}, "notes_on_the_results": {"notes": ["Every transition is moved up by 0.31 eV, which makes the least direct gap 0.61 eV, as in HSE06. The band gap in HSE06 is 0.45 eV, and without phonons nothing is absorbed between the two.", "The transition across r²SCAN+rVV10's least direct gap, at the zone-boundary point k = (0, 1, 0), is forbidden or nearly so: its Kane energy 2|p|²/m is under 0.01 eV. The first transition at that point whose mean Kane energy is 1 eV or more lies 2.90 eV higher.", "Some polarisation reaches 1 per μm at 0.62 eV, and at 0.86 eV all of them do, a spread of 0.25 eV. The first polarisation lies along a and the last nearly perpendicular to the ab plane, 86° apart.", "Up to 8 eV, the mean ε₂, smoothed by 0.1 eV, has peaks of 7.6 at 1.7 eV and 4.9 at 5.5 eV.", "Light of 589 nm lies above the direct gap, so the index there is the real part of a complex one, which we haven't tested and which can change fast with the wavelength. The mean index doesn't rise from 656 nm to 486, where it is 2.75 and 2.04, so it has no Abbe number.", "Sunlight (AM1.5G) offers 66.8 mA/cm² above the band gap of 0.45 eV, of which a film 500 nm thick on a mirror, with no reflection at its front, absorbs 61.2 by direct transitions. With only the radiative loss of a perfect absorber with that gap, a film's efficiency would be 11.1%. That is as uncertain as the absorption near the edge.", "The shift exceeds the gap that it corrects, so the strength of the absorption near the edge is uncertain.", "The onsets share the error of HSE06's gap. In our tests on 27 semiconductors to which it gave under 1 eV, HSE06 missed the measured gap by 0.2 eV on average.", "The remaining notes are on the crystal's structure and ground state.", "In r²SCAN+rVV10, a gap as narrow as this crystal's is often half the real one, or less."]}, "run_times": {"this_property": ["HSE06 single point with band energies, 2 runs (12 atoms, 36 k-points, bands at 5 k-points): 11 to 12 s each on 32 vCPUs (AMD EPYC).", "r²SCAN+rVV10 single point with independent-particle optics (12 atoms, 84 k-points, 151 bands, k·p interpolation between the k-points): 49 s on 16 vCPUs (Intel Xeon).", "r²SCAN+rVV10 single point with independent-particle optics (12 atoms, 84 k-points, 1 k-point for the optics, 47 empty bands): 32 s on 16 vCPUs (Intel Xeon).", "Together these used 34 vCPU-minutes."]}}